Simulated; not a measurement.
{"formula": "CuV2S4", "space_group": "Fd-3m", "property": "sound speeds, the Debye temperature, and rough estimates of the thermal conductivity", "method": {"name": "Christoffel's equation for sound, starting from the crystal as relaxed in vdW-DF-cx", "program": "VASP 6.6.1", "run_in": "vdW-DF-cx", "by_quantity": ["Debye temperature, longitudinal speed of sound, transverse speed of sound: vdW-DF-cx, from the elastic constants"], "in_general": "The elastic constants, from strained cells in the ground state's own method, give the speeds and the Debye temperature. Cahill's model gives the conductivity of a glass, and Slack's formula a rough one for the crystal, with no scattering calculated and the anharmonicity guessed from Poisson's ratio. In our test on 51 measured crystals, with r²SCAN's elastic constants, Slack's was typically off by a factor of 2.6, either way. The ground state's own program gives the stresses. Our own scripts fit the elastic constants to them, and apply the published formulas.", "caveats": ["The ground state's runs didn't search the filling of the open d or f shell, so a state of lower energy, perhaps with a gap, may have been missed."]}, "structure": {"origin_choice": 2, "cell": {"a": 9.718}, "sites": [["Cu", "8a", 0.125, 0.125, 0.125], ["V", "16d", 0.5, 0.5, 0.5], ["S", "32e", 0.2554, 0.2554, 0.2554]], "relaxed_in": "vdW-DF-cx", "starting_structure": "a calculated one from the Materials Project"}, "values": {"longitudinal_sound_speed_of_a_polycrystal_in_km/s": 5.84, "shear_sound_speed_of_a_polycrystal_in_km/s": 2.8, "Debye_mean_of_the_sound_speeds_in_km/s": 3.15, "highest_sound_speed_in_any_direction_in_km/s": 5.87, "lowest_sound_speed_in_any_direction_in_km/s": 2.78, "acoustic_impedance_of_a_polycrystal_in_MRayl": 24.8, "Debye_temperature_from_the_elastic_constants_in_K": 369, "least_lattice_thermal_conductivity_at_300_K_by_Cahill's_model_in_W/(m_K)": 0.87, "lattice_thermal_conductivity_at_300_K_by_Slack's_formula_in_W/(m_K)": null}, "notes_on_the_results": {"notes": ["Sound, from the elastic constants by VASP's vdW-DF-cx: in a polycrystal 5.84 km/s lengthwise and 2.80 in shear, from a bulk modulus of 100 GPa, a shear modulus of 33.4 GPa and a density of 4.25 g/cm³. Its acoustic impedance is 24.8 MRayl.", "The three waves' speeds in km/s are 5.87, 2.78 and 2.78 along a. Over all directions they range from 2.78 to 5.87.", "Debye temperature: 369 K, from a mean speed of 3.15 km/s, which is over the single crystal's directions and weights the slowest waves most.", "Cahill's model gives 0.87 W/(m K) at 300 K for the conductivity that its lattice would have as a glass, which is roughly the least that it could have.", "In vdW-DF-cx it is a metal, whose electrons carry and scatter heat, so Slack's estimate is left out."]}, "run_times": {"this_calculation": ["The learned potential PET-OMat, finite-difference Hessian to precondition DFT's relaxation, 5 runs (14 atoms): 9 to 15 s each on 4 vCPUs (Intel Xeon), summing to 53 s.", "VASP, vdW-DF-cx relaxation in a fixed cell for the elastic constants, 5 runs (14 atoms, 9×9×9 k-mesh, spin-polarised): from 15 min (2 steps) to 78 min (3 steps) on 16 vCPUs, summing to 4.0 h.", "Together these used 64 vCPU-hours."]}}